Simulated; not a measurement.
{"formula": "Pd14PtZn", "space_group": "Amm2", "property": "relaxed structure and formation energy", "method": {"name": "r²SCAN", "program": "dft", "known_error": "On alloys and other crystals with few anions or none in our tests, it missed measured formation enthalpies by 0.05 eV per atom and volumes by 1.5% on average. Its competing phases and elements may have used any of our builds. Put on one zero, their energies agreed within 0.13 meV per atom in nine of ten, but about one magnetic run in fifty ended in another state."}, "notes": ["A learned potential took the relaxation's first steps, and DFT finished it. No distortion of lower symmetry was looked for, except any that an order of spins or orbitals brings, so the crystal may be unstable against one.", "The values with spin–orbit coupling rest on a further run, with no atom moved and the spins started along c. All the others leave it out.", "The hull is built from a list of measured and predicted phases of these elements, in the same method. Most of those were relaxed by a learned potential and then loosely by DFT, which in a few left the potential's cell as it was.", "In our tests the cohesive energies of 22 transition metals missed by 0.4 eV per atom on average, and a compound carries its elements' errors in proportion.", "The states at the Fermi level are averaged over about 0.1 eV.", "A label such as Pd1 counts that element's sites, in the structure's order.", "The formation energy is relative to fcc Pd (ferromagnetic in r²SCAN, unlike the real metal; the moments lower that metal by about 10 meV per Pd atom), fcc Pt and hcp Zn."], "caution": "Some of these results are doubtful; see the notes after them.", "structure": {"cell": {"a": 9.06, "b": 5.514, "c": 9.535}, "sites": [["Pd", "2a", 0, 0, 0.0002], ["Pd", "2a", 0, 0, 0.5], ["Pd", "4c", 0.2496, 0, 0.1679], ["Pd", "4c", 0.2519, 0, 0.6688], ["Pd", "4d", 0, 0.2494, 0.7505], ["Pd", "4e", 0.5, 0.2494, 0.0862], ["Pd", "8f", 0.2539, 0.2482, 0.9169], ["Pt", "2b", 0.5, 0, 0.3343], ["Zn", "2b", 0.5, 0, 0.8346]], "relaxed_in": "r²SCAN", "before_relaxation": {"source": "a calculated one from the Alexandria database", "space_group": "Amm2", "cell": {"a": 9.153, "b": 5.571, "c": 9.595}, "sites": [["Pd", "2a", 0, 0, 0], ["Pd", "2a", 0, 0, 0.4998], ["Pd", "4c", 0.2496, 0, 0.1689], ["Pd", "4c", 0.2517, 0, 0.6693], ["Pd", "4d", 0, 0.2494, 0.7503], ["Pd", "4e", 0.5, 0.2494, 0.0883], ["Pd", "8f", 0.2537, 0.2485, 0.9179], ["Pt", "2b", 0.5, 0, 0.3365], ["Zn", "2b", 0.5, 0, 0.8366]]}}, "values": {"formation_energy_eV_per_atom": -0.082, "energy_above_hull_meV_per_atom": 18, "cohesive_energy_eV_per_atom": 4.12, "band_gap_eV": 0.0, "states_at_fermi_level_per_eV_per_atom": 1.19, "unenhanced_sommerfeld_coefficient_mJ_per_K2_per_mol_of_atoms": 2.82, "density_g_per_cm3": 12.2, "volume_Å3_per_atom": 14.88, "magnetic_order": "ferromagnetic", "kind_of_order_is_decided_in_this_method": true, "net_moment_μB_per_formula_unit": 4.97, "formation_energy_with_spin_orbit_eV_per_atom": -0.082, "band_gap_with_spin_orbit_eV": 0.0, "states_at_fermi_level_with_spin_orbit_per_eV_per_atom": 1.26, "dimensions_of_bonding": 3, "is_polar": true, "nearest_neighbours_Å": {"Pd–Pd": 2.73, "Pd–Zn": 2.73, "Pd–Pt": 2.74}, "neighbours": {"Pd1, Pd2 and Pd5": "12 Pd at 2.75 to 2.80 Å [anticuboctahedron]", "Pd3": "11 Pd (2 at 2.75, 6 at 2.76 and 3 at 2.77 Å) and 1 Pt at 2.77 Å [cuboctahedron]", "Pd4": "11 Pd at 2.73 to 2.79 Å and 1 Zn at 2.75 Å [cuboctahedron]", "Pd6": "2 Pt at 2.74 and 2.77 Å, 2 Zn at 2.74 and 2.77 Å and 8 Pd (5 at 2.75, 1 at 2.76 and 2 at 2.77 Å) [anticuboctahedron]", "Pd7": "1 Zn at 2.73 Å, 10 Pd at 2.73 to 2.80 Å and 1 Pt at 2.74 Å [cuboctahedron]", "Pt": "10 Pd (6 at 2.74 and 4 at 2.77 Å) and 2 Zn at 2.76 Å [anticuboctahedron]", "Zn": "10 Pd at 2.73 to 2.77 Å and 2 Pt at 2.76 Å [anticuboctahedron]"}, "lowest_mixture_of_other_formulas": [{"formula": "Pd6PtZn", "space_group": "Fm-3m", "share_of_atoms": 0.5, "formation_energy_eV_per_atom": -0.2, "structure_is_by_analogy": true}, {"formula": "Pd", "share_of_atoms": 0.5}], "energy_above_that_mixture_meV_per_atom": 18}, "notes_on_the_results": {"notes": ["Another structure of this formula, one built by analogy with a form of MgPd₁₄Pt, in space group P4/mmm, lies 15 meV per atom below the crystal. That structure has a formation energy of −0.097 eV per atom and 14.9 Å³ per atom, and is listed with 16 atoms in its primitive cell. On its own mesh of k-points, that structure's gap is zero in r²SCAN.", "The relaxed crystal is itself among the listed phases, one from Alexandria.", "DFT often gives a metal weak moments that the real one lacks, so this one's may not be real."]}, "run_times": {"relaxation_and_ground_state": ["The learned potential PET-MAD, first guess at the structure, which DFT may not use (16 atoms): 22 s on 4 vCPUs (Intel Xeon).", "r²SCAN single point, 2 runs (16 atoms): 33 s (144 k-points, light settings) and 65 s (48 k-points, spin-polarised) on 4 vCPUs (Intel Xeon).", "r²SCAN single point, 14 runs (16 atoms): from 16 s (144 k-points, spin-polarised, light settings) to 79 s (1,008 k-points) on 16 vCPUs, summing to 8.6 min.", "r²SCAN relaxation, 2 runs (16 atoms): 65 s (180 k-points, spin-polarised, 4 steps) and 2.2 min (1,008 k-points, 5 steps) on 16 vCPUs (Intel Xeon).", "r²SCAN single point with band energies (16 atoms, 1,008 k-points, bands at 188 k-points, spin-polarised): 3.5 min on 16 vCPUs (Intel Xeon).", "r²SCAN single point with density of states (16 atoms, 108 k-points, 864-point k-mesh for the density of states, spin-polarised): 59 s on 16 vCPUs (Intel Xeon).", "r²SCAN+SOC single point with density of states (16 atoms, 108 k-points, 864-point k-mesh for the density of states): 2.9 min on 16 vCPUs (Intel Xeon).", "Together these used 5.3 vCPU-hours."]}}